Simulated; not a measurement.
{"formula": "Ba2AgGe3", "space_group": "Fmmm", "property": "optical response and colour of a metal", "method": {"name": "r²SCAN", "program": "dft", "known_error": "In our tests on 21 metals, its reflectance near 633 nm missed the measured one by 4 percentage points in the median, but by 19 to 28 in copper, TiN and AuAl₂, and in an earlier test by 38 in VN."}, "notes": ["The spectrum is that of independent particles, without local fields or spin–orbit coupling. The free electrons' damping isn't calculated, but taken as 0.1 eV. The transitions between bands are smeared by 0.1 eV, and their lifetimes, which would smooth peaks and dips, are left out.", "A reflectance is a flat surface's at normal incidence, and the colour is that of its mirror reflection in daylight. They and ε are means over polarisations. The film is free-standing and has that mean ε, and the sunlight is AM1.5G. The sphere is far smaller than the wavelength, and a value for a range is a mean over photon energy. The dip is the lowest clear local minimum from 390 to 750 nm, and its place is only rough."], "caution": "Some of these results are doubtful; see the notes after them.", "structure": {"cell": {"a": 8.881, "b": 9.915, "c": 15.324}, "sites": [["Ba", "8f", 0.25, 0.25, 0.25], ["Ba", "8h", 0, 0.2458, 0], ["Ag", "8i", 0, 0, 0.3336], ["Ge", "8i", 0, 0, 0.1625], ["Ge", "16n", 0.2457, 0, 0.0815]], "relaxed_in": "r²SCAN", "starting_structure": "a calculated one, made by putting other elements into a structure from the Materials Project or the Crystallography Open Database and relaxing it with the learned potential PET-OMat"}, "values": {"unscreened_plasma_energy_of_free_electrons_eV": null, "polarisation_of_plasmon_and_onset": "none, as they are those of the mean ε", "lowest_plasmon_eV": null, "interband_onset_eV": null, "reflectance_percent": {"450 nm": 39, "550 nm": 44, "633 nm": 43, "650 nm": 43}, "permittivity_at_633_nm": {"ε1": 6.8, "ε2": 15}, "dip_in_reflectance": {"wavelength_nm": 440, "reflectance_percent": 38}, "interband_ε2": {"0.5 eV": 9.4, "0.75 eV": 23, "1 eV": 22, "1.25 eV": 14, "1.5 eV": 13, "2 eV": 15, "3 eV": 13, "5 eV": 7.0}, "colour_CIELAB": {"L*": 72, "a*": -2, "b*": 5, "C*": 5}, "sunlight_absorbed_by_an_opaque_piece_percent": 57, "daylight_through_a_10_nm_film_percent": 31, "width_of_hyperbolic_range_eV": 0.0, "absorption_of_a_small_sphere_in_water_um2_per_um3": {"400 to 700 nm": 13, "700 to 1350 nm": 5.4}, "mean_interband_ε2_from_800_to_2500_nm": 17}, "ground_state": {"method": "r²SCAN", "program": "dft", "energy_above_hull_meV_per_atom": 0, "magnetic_order": "none"}, "notes_on_the_results": {"notes": ["In this method it is a semimetal, whose few free carriers depend on how the Fermi level is smeared. Their plasma energy comes out about 1.1 eV (1.4 along a, 0.9 along b and 0.8 along c), which is too rough to count as a value, and the plasmon gets none either.", "Up to 8 eV, the mean ε₂ of the transitions between bands has local peaks of 24 at 0.9 eV, 16 at 1.8 eV and 14 at 3.2 eV. It is already over 1 at 0.3 eV, the lowest energy that is looked at, so no onset is given.", "At 633 nm, by axis, ε is 5.9 + 21i along a, 8.6 + 4.5i along b and 5.9 + 20i along c. Depending on the polarisation, it reflects 51% along a, 28% along b and 50% along c, a contrast of 23 points.", "The absorption of a small sphere of it in water has no strong, clear peak between 0.5 and 5 eV, but rises to 71 μm² per μm³ by 5 eV. The sphere's plasmon needs ε₁ near −3.5 and a small ε₂.", "From 3.14 eV to 5.84 eV, ε₁ is negative for one polarisation and positive for another. But to count as hyperbolic it has to be larger in size than ε₂ in both, and no such range is 0.05 eV wide. Within that stretch it comes nearest at 4.89 eV, where ε is −2.1 + 6.4i along a, 4.0 + 8.8i along b and −2.8 + 6.1i along c."]}, "run_times": {"this_property": ["r²SCAN single point with independent-particle optics (12 atoms, 192 k-points, 112 empty bands, k·p interpolation between the k-points): 90 min on 4 vCPUs (AMD EPYC)."]}}